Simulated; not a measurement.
{"formula": "BaV2O5", "space_group": "Pmmn", "property": "orbital make-up of the electronic states", "method": {"name": "r²SCAN+U (U = 1 eV on V), with Löwdin's projections of the states", "program": "our DFT code", "known_error": "In our tests on eleven compounds of Cr to Ni, VASP's U, which acts on other orbitals than our DFT code's, gave the d states 1 to 9 points more of the valence edge, in one made the lowest empty state another band's, and moved the d states' centre up by up to 0.4 eV and the anion's p down by up to 0.6 in the five where those were compared, while another choice of orbitals often changes a share by 10 to 60% of itself."}, "notes": ["Our DFT code projects the states on free atoms' orbitals, made orthogonal by Löwdin's method, and our own script averages over energy, so counts and shares are approximate.", "A shell's centre is the mean energy of the middle 80% of its filled states, over all its element's atoms, and its marks are the means around their 10% and 90% points. Its count includes its share of the bonds, so a formally empty shell has one too.", "What a shell has below the lowest energy that is counted, as in the 2s bands of N, O and F, is left out, so its count can be short.", "Energies are from the valence-band top, and states are counted down to −12 eV, or −17 for Ba 5p. A shell may have gaps between its marks, so its centre is a mean and needn't be a level. Weight in a distant band can pull a mark far out, and the centre too.", "The U lowers the filled states of the shell that it acts on and raises the empty ones, so these figures depend on its size.", "The shares of the highest filled and the lowest empty state are means over any states that are degenerate with them. Those within 0.3 eV can differ, since a flatter band nearby can outweigh that state.", "The rest of the states lies in shells that aren't named, such as most elements' outer s, or in no orbital, as between the atoms. Most metals' empty p shells aren't projected on, so their neighbours' counts and shares take in part of that weight.", "The empty d shell of Ba is projected on for the shares, and not for the counts.", "The d shell of Ba is wide enough to take in part of the neighbours' states, so its weight in the filled states can be too high.", "These states are calculated without spin–orbit coupling, which would split Ba 5p.", "The remaining notes are on the crystal's structure and ground state.", "r²SCAN+U can choose the wrong magnetic order, or give one to a crystal that really has none.", "A U can give moments to a compound with one d electron that really has none, as it does the metal SrVO₃, and VO₂, whose ions really pair."], "caution": "The crystal's structure or ground state is in some doubt; see the notes after the results.", "values": {"filled_shells": {"Ba 5p": {"electrons_per_atom": 5.9, "centre_eV": -11.98, "lower_mark_eV": -12.1, "upper_mark_eV": -10.8}, "V 3d": {"electrons_per_atom": 3.0, "centre_eV": -3.66, "lower_mark_eV": -5.6, "upper_mark_eV": -0.1}, "O 2p": {"electrons_per_atom": 4.9, "centre_eV": -4.02, "lower_mark_eV": -5.5, "upper_mark_eV": -2.5}}, "shares_within_0.3_eV_of_the_valence_band_top_percent": {"V 3d": 74, "O 2p": 23, "Ba 5d": 1, "the rest": 2}, "shares_within_0.3_eV_of_the_conduction_band_bottom_percent": {"V 3d": 75, "O 2p": 18, "Ba 5d": 3, "the rest": 4}, "shares_of_the_highest_filled_state_percent": {"V 3d": 75, "O 2p": 22, "Ba 5d": 1, "the rest": 2}, "shares_of_the_lowest_empty_state_percent": {"V 3d": 74, "O 2p": 17, "Ba 5d": 4, "the rest": 4}}, "structure": {"origin_choice": 2, "cell": {"a": 3.852, "b": 10.876, "c": 5.546}, "sites": [["Ba", "2a", 0.25, 0.25, 0.112], ["V", "4e", 0.25, 0.5947, 0.4026], ["O", "2b", 0.25, 0.75, 0.5597], ["O", "4e", 0.25, 0.0739, 0.506], ["O", "4e", 0.25, 0.6086, 0.1066]], "relaxed_in": "r²SCAN+U (U = 1 eV on V)", "starting_structure": "a guess, made by putting other elements into another crystal's structure, and relaxing or resizing it with learned potentials"}, "ground_state": {"method": "r²SCAN+U", "program": "our DFT code", "energy_above_hull_meV_per_atom": 37, "magnetic_order": "antiferromagnetic"}, "notes_on_the_results": {"notes": ["The highest energy at which Ba 5p holds most of the states is −11.71 eV, and the next band begins 5.25 eV above that.", "The remaining notes are on the crystal's structure and ground state.", "The electrons with a U may settle in several states, and this is the lowest that a search found in this cell."]}, "run_times": {"this_property": ["Our DFT code, r²SCAN+U single point with density of states, 2 runs (16 atoms, 105 k-points, 750-point k-mesh for the density of states, spin-polarised): 54 to 66 s each on 16 vCPUs (AMD EPYC).", "Of these, the runs added for the analysis of the shells (methods run: r²SCAN+U) used 18 vCPU-minutes.", "Of these, the runs added for the analysis of the band edges (methods run: r²SCAN+U) used 14 vCPU-minutes.", "A calculation may also rest on runs that weren't added for it."]}}